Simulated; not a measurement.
{"formula": "MgCdSi2P4", "space_group": "I-4", "property": "Seebeck coefficient against doping and temperature", "of": {"carriers": "electrons"}, "method": {"name": "Boltzmann equation at a constant relaxation time, on HSE06's bands with spin–orbit coupling, as our own script fitted them to its levels and r²SCAN's", "program": "The DFT code and BoltzTraP2 26.3.1"}, "notes": ["BoltzTraP2 interpolated the bands from 304 k-points that symmetry leaves distinct, and misses further points near the edges by about 2 meV.", "Each mass is that of one parabolic band with as many electrons and the same conductivity or Seebeck coefficient.", "The values without an axis are for grains of all orientations side by side.", "While one sign of carrier conducts, the coefficient depends on how the relaxation time changes with energy, and not on its length. The second set of values has scattering in proportion to the density of states, which in doped crystals missed measurements by more, nearly always falling short, and sometimes had the wrong sign.", "Doping only moves the Fermi level in the static crystal's bands, which is crude at 10²¹ per cm³. Phonon drag and polarons are left out, and whether the crystal can be so doped or so heated isn't calculated.", "The remaining notes are on the crystal's structure and ground state.", "The gap in r²SCAN is typically 20 to 30% too narrow, by our tests."], "caution": "Some of these results are doubtful; see the notes after them.", "structure": {"cell": {"a": 5.702, "c": 10.355}, "sites": [["Mg", "2a", 0, 0, 0], ["Cd", "2c", 0, 0.5, 0.25], ["Si", "2b", 0, 0, 0.5], ["Si", "2d", 0, 0.5, 0.75], ["P", "8g", 0.2056, 0.253, 0.6231]], "relaxed_in": "r²SCAN", "starting_structure": "a calculated one from the Open Quantum Materials Database"}, "values": {"net_doping_per_cm3": [1e+18, 1e+19, 1e+20, 1e+21], "seebeck_coefficient_microvolt_per_K": {"300 K": [-371, -183, -57, null], "600 K": [-468, -275, -126, null], "900 K": [-546, -352, -188, -89]}, "seebeck_coefficient_with_scattering_by_density_of_states_microvolt_per_K": {"300 K": [-323, -143, -26, null], "600 K": [-409, -216, -53, null], "900 K": [-460, -264, -88, -23]}, "seebeck_coefficient_by_axis_microvolt_per_K": {"a": {"300 K": [-369, -181, -55, null], "600 K": [-463, -270, -119, null], "900 K": [-536, -342, -177, -86]}, "c": {"300 K": [-378, -190, -63, null], "600 K": [-483, -290, -144, null], "900 K": [-572, -378, -215, -94]}}, "conductivity_over_relaxation_time_1e18_per_ohm_m_s": {"300 K": [0.074, 0.74, 6.9, null], "600 K": [0.072, 0.72, 6.8, null], "900 K": [0.069, 0.69, 6.6, 55]}, "conductivity_over_relaxation_time_by_axis_1e18_per_ohm_m_s": {"a": {"300 K": [0.086, 0.85, 7.6, null], "600 K": [0.081, 0.8, 7.4, null], "900 K": [0.075, 0.75, 7.0, 50]}, "c": {"300 K": [0.051, 0.52, 5.5, null], "600 K": [0.054, 0.54, 5.7, null], "900 K": [0.057, 0.57, 6.0, 65]}}, "fermi_level_above_the_conduction_band_bottom_eV": {"300 K": [-0.04, 0.03, 0.19, null], "600 K": [-0.15, -0.02, 0.17, null], "900 K": [-0.28, -0.09, 0.14, 0.49]}, "conductivity_mass_in_electron_masses": {"300 K": [0.38, 0.38, 0.41, null], "600 K": [0.39, 0.39, 0.41, null], "900 K": [0.41, 0.41, 0.42, 0.51]}, "seebeck_mass_in_electron_masses": {"300 K": [0.38, 0.38, 0.42, null], "600 K": [0.41, 0.42, 0.52, null], "900 K": [0.5, 0.51, 0.62, 1.0]}, "highest_power_factor_over_relaxation_time_1e10_W_per_m_K2_s": {"300 K": 6.9, "600 K": 23, "900 K": 44}, "doping_at_that_power_factor_per_cm3": {"300 K": 4e+20, "600 K": 6e+20, "900 K": 8e+20}, "seebeck_coefficient_at_that_power_factor_microvolt_per_K": {"300 K": -49, "600 K": -78, "900 K": -99}, "with_a_coefficient_of_at_least_100_microvolt_per_K": {"highest_power_factor_over_relaxation_time_1e10_W_per_m_K2_s": {"300 K": 2.6, "600 K": 19, "900 K": 44}, "doping_at_that_power_factor_per_cm3": {"300 K": 2e+19, "600 K": 3e+20, "900 K": 8e+20}, "seebeck_coefficient_at_that_power_factor_microvolt_per_K": {"300 K": -134, "600 K": -101, "900 K": -100}}, "gap_of_these_bands_eV": 2.11}, "ground_state": {"method": "r²SCAN", "program": "dft", "energy_above_hull_meV_per_atom": 0, "magnetic_order": "none"}, "notes_on_the_results": {"notes": ["The bands are r²SCAN's, corrected by a fit to HSE06's own levels at 56 k-points. Near the edges the fit misses a point that is left out of it by about 2 meV, on average.", "The bands have a gap of 2.11 eV, against a gap of 1.72 eV in r²SCAN with spin–orbit coupling.", "Within 0.3 eV of their bottom, the conduction bands have minima at Γ (one valley) and at a point near k = (0.18, 0, 0.99) (4 valleys, 0.28 eV higher). Here k is in the reciprocal axes of the conventional cell. Valleys with a barrier of under 15 meV between them count as one.", "A null Seebeck coefficient at one doping is where the Fermi level would lie over 0.5 eV beyond the gap, which wasn't calculated.", "The highest power factor is sought among the dopings of 10¹⁷ to 10²¹ per cm³ that give the coefficient the carriers' own sign, and leave the Fermi level within 0.5 eV of the gap. At 300, 600 and 900 K its coefficient is under 100 μV/K in size, so the carriers' own conduction of heat would leave a poor thermoelectric."], "on_the_method": {"known_error": "In our only tests with gaps over 1 eV in r²SCAN, on three oxides and TiCoSb, whose gaps reach 2.2 eV, it fell short of all 14 measured coefficients, typically by a third."}}, "run_times": {"this_property": ["r²SCAN+SOC single point with band energies, 3 runs (8 atoms, 4×4×4 k-mesh): from 15 s (bands at 39 k-points) to 30 s (bands at 172 k-points) on 16 vCPUs (AMD EPYC), summing to 71 s.", "r²SCAN+SOC single point with band energies (8 atoms, 4×4×4 k-mesh, bands at 8 k-points): 18 s on 4 vCPUs (AMD EPYC).", "Gaussian-process model of a hybrid's correction to the bands, 3 runs: 2 s each on 4 vCPUs, summing to 6 s.", "HSE06+SOC single point with band energies, 2 runs (8 atoms, 32 k-points, light settings): 1.9 min (bands at 20 k-points) and 2.8 min (bands at 28 k-points) on 16 vCPUs (AMD EPYC).", "BoltzTraP2, band interpolation and Boltzmann transport (8 atoms, 16 bands, 304 irreducible k-points): 7 s on 4 vCPUs (AMD EPYC).", "BoltzTraP2, band interpolation and search for valleys (8 atoms, 16 bands, 304 irreducible k-points): 4 s on 4 vCPUs (AMD EPYC).", "Together these used 96 vCPU-minutes."]}}